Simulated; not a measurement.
{"material": "PtAl₂ on GaP(001)", "family": "metallic compounds on III–V and II–VI semiconductors", "design": {"semiconductor": "GaP", "face": "(001)", "contact": "PtAl2"}, "name": "PtAl₂ on GaP(001)", "semiconductor": "GaP", "semiconductor_face": "(001)", "contact": "PtAl2", "contact_structure": "relaxed from COD 9009032", "contact_space_group": "Fm-3m", "spin": "none, so any magnetic order is left out", "terminating_element": null, "segregated_element": null, "method": "Periodic cells of alternating semiconductor and contact, each with two interfaces and its own orientation of the contact, which takes the strain. The learned potential PET-MAD chose each cell's endings and arrangement. Our DFT code then relaxed all but the semiconductor's middle in r²SCAN (PAW, 480 eV). A barrier joins r²SCAN's Fermi level to the bulk's HSE06 band edges through the electrostatic potential in that middle, with spin–orbit coupling in the valence edge. It and the interface energy are means of the cell's two interfaces. The interface energy is against the bulk semiconductor and the strained contact, whose strain energy is the learned potential's, at the chemical potentials given, which are in the middle of any range that is left free, and against the pure element for any added atoms. That with no reservoir has each cell at the potentials that favour it least, of those that the two crystals allow. A relaxation has settled once its forces are under 0.12 eV/Å and the next step promises under 0.03 eV, or once they are under 0.35 eV/Å and two steps have gained under 0.03 eV.", "check_against_measurements": {"summary": "This method failed its comparison with measurements on such contacts. Against 47 published barriers of cleanly laid contacts on III–V crystals, nearly all pure metals and two on an antimony-covered face, it was 0.30 eV off (root mean square), and 0.19 eV too low on average. The difference between two contacts on one crystal was 0.22 eV off, which is worse than the 0.17 eV of predicting none, though the difference between two semiconductors under one metal did beat that. These compounds, the ordered alloys and interface energies are unchecked. So these values are this method's, and aren't known to be a real contact's.", "properties": {}}, "notes": ["every interface is clean and at 0 K; the search lets the outer 3 to 4 Å of each crystal mix, which for a reactive metal can take up most or all of the contact, as that may be only 11 Å thick", "the search is short and can miss the lowest arrangement, and the barriers have no image lowering or band bending", "the k-mesh is shifted to leave out the zone's centre, so states at a band's very edge aren't sampled; a negative barrier means that the Fermi level lies in the band, and its size is rough", "VASP supplied the band edges' small steps from the k-mesh to the true extrema, and the spin–orbit shift"], "caution": "Some of these results are doubtful; see the notes after them.", "electron_barrier_eV": 1.27, "hole_barrier_eV": 0.96, "hse06_band_gap_eV": 2.23, "interface_energy_J_per_m2": 1.15, "interface_energy_with_no_reservoir_J_per_m2": 1.62, "values_are": "means over the cells", "cells_without_a_result": 0, "barrier_standard_error_eV": 0.18, "barrier_standard_error_is": "from these cells' scatter", "chemical_potentials_against_the_elements_eV": {"Ga": -0.53, "P": -0.53, "Pt": -1.45, "Al": -0.73}, "cells": [{"contact_face": "(311)", "contact_strains_percent": [6.6, -3.6], "area_angstrom2": 89.1, "formula": "Al41Ga48P54Pt21", "electron_barrier_eV": 1.45, "hole_barrier_eV": 0.78, "interface_energy_J_per_m2": 1.09, "rough_electron_barriers_at_the_semiconductors_upper_and_lower_faces_from_the_field_in_its_middle_eV": [1.55, 1.36], "k_mesh": [4, 2, 1], "largest_force_eV_per_angstrom": 0.063, "relaxation_settled": true, "thickest_mixed_layer_angstrom": 0.0, "contact_atoms": 62, "contact_atoms_over_3.6_angstrom_from_the_semiconductors": 40, "structure_from_the_learned_potential": {"lattice_angstrom": [[-7.707, 0.0, 0.0], [-3.854, -11.561, 0.0], [3.267, 4.591, 35.471]], "species": ["Al", "Al", "Al", "Pt", "Pt", "Pt", "Al", "Al", "Al", "Al", "Al", "Al", "Pt", "Pt", "Pt", "Al", "Al", "Al", "P", "P", "P", "P", "P", "P", "Ga", "Ga", "Ga", "Ga", "Ga", "Ga", "P", "P", "P", "P", "P", "P", "Ga", "Ga", "Ga", "Ga", "Ga", "Ga", "P", "P", "P", "P", "P", "P", "Ga", "Ga", "Ga", "Ga", "Ga", "Ga", "P", "P", "P", "P", "P", "P", "Ga", "Ga", "Ga", "Ga", "Ga", "Ga", "P", "P", "P", "P", "P", "P", "Ga", "Ga", "Ga", "Ga", "Ga", "Ga", "P", "P", "P", "P", "P", "P", "Ga", "Ga", "Ga", "Ga", "Ga", "Ga", "P", "P", "P", "P", "P", "P", "Ga", "Ga", "Ga", "Ga", "Ga", "Ga", "P", "P", "P", "P", "P", "P", "Ga", "Ga", "Ga", "Ga", "Ga", "Ga", "P", "P", "P", "P", "P", "P", "Al", "Al", "Pt", "Al", "Pt", "Al", "Al", "Pt", "Al", "Al", "Al", "Pt", "Pt", "Pt", "Al", "Al", "Al", "Al", "Al", "Al", "Pt", "Pt", "Pt", "Al", "Al", "Al", "Al", "Al", "Al", "Pt", "Pt", "Pt", "Al", "Al", "Al", "Al", "Al", "Al", "Pt", "Pt", "Pt", "Al", "Al", "Al"], "cartesian_positions_angstrom": [[-3.087, -0.095, -13.976], [-8.504, -7.792, -13.962], [-1.906, -3.932, -13.9], [-3.359, -8.381, -13.615], [-4.547, -4.59, -13.531], [-5.67, -0.663, -13.483], [-0.504, -1.531, -13.162], [-7.134, -5.396, -13.111], [-5.893, -9.221, -13.074], [-10.953, -10.551, -12.342], [-4.882, -6.778, -12.311], [-5.844, -2.861, -12.295], [-5.512, -11.407, -11.798], [-8.237, -3.64, -11.738], [-7.411, -7.587, -11.734], [-4.208, -0.096, -11.528], [-3.127, -3.936, -11.477], [-10.06, -7.757, -11.381], [-7.534, -9.595, -10.371], [-7.743, -5.602, -10.378], [-8.16, -1.683, -10.355], [-3.717, -5.881, -10.258], [-4.12, -2.061, -10.233], [-3.502, -9.544, -10.196], [-5.816, -5.754, -8.954], [-6.119, -1.886, -8.938], [-5.626, -9.627, -8.94], [-9.511, -5.825, -8.796], [-2.137, -1.941, -8.786], [-9.386, -9.698, -8.769], [-5.72, -7.686, -7.563], [-5.879, -3.831, -7.558], [-5.791, -11.528, -7.502], [-1.998, -3.879, -7.469], [-5.764, -0.054, -7.466], [-9.528, -7.744, -7.444], [-7.615, -7.706, -6.119], [-7.752, -3.859, -6.13], [-3.813, -7.702, -6.149], [-3.94, -3.849, -6.147], [-3.838, -0.003, -6.114], [-7.714, 0.004, -6.131], [-7.708, -5.781, -4.769], [-7.708, -1.927, -4.769], [-3.854, -5.781, -4.769], [-3.854, -1.927, -4.769], [-7.708, -9.634, -4.769], [-3.854, -9.634, -4.769], [-5.781, -9.634, -3.406], [-5.781, -5.781, -3.406], [-9.634, -9.634, -3.406], [-1.927, -5.781, -3.406], [-1.927, -1.927, -3.406], [-5.781, -1.927, -3.406], [-5.781, -7.708, -2.044], [-5.781, -3.854, -2.044], [-9.634, -7.708, -2.044], [-1.927, -3.854, -2.044], [-1.927, 0.0, -2.044], [-5.781, 0.0, -2.044], [-3.854, -11.561, -0.681], [-3.854, -7.708, -0.681], [-7.708, -11.561, -0.681], [-7.708, -7.708, -0.681], [-7.708, -3.854, -0.681], [-3.854, -3.854, -0.681], [-3.854, -9.634, 0.681], [-3.854, -5.781, 0.681], [-7.708, -9.634, 0.681], [-7.708, -5.781, 0.681], [-7.708, -1.927, 0.681], [-3.854, -1.927, 0.681], [-5.781, -1.927, 2.044], [-9.634, -9.634, 2.044], [-1.927, -1.927, 2.044], [-5.781, -9.634, 2.044], [-5.781, -5.781, 2.044], [-9.634, -5.781, 2.044], [-5.781, 0.0, 3.406], [-9.634, -7.708, 3.406], [-1.927, 0.0, 3.406], [-5.781, -7.708, 3.406], [-5.781, -3.854, 3.406], [-1.927, -3.854, 3.406], [-3.854, -3.854, 4.769], [-7.708, -11.561, 4.769], [-7.708, -3.854, 4.769], [-3.854, -11.561, 4.769], [-3.854, -7.708, 4.769], [-7.708, -7.708, 4.769], [-3.864, -1.926, 6.118], [-7.713, -9.631, 6.129], [-7.703, -1.923, 6.113], [-3.841, -9.632, 6.135], [-3.857, -5.788, 6.14], [-7.71, -5.787, 6.136], [-1.925, -1.933, 7.458], [-5.779, -9.615, 7.482], [-5.788, -1.893, 7.492], [-5.787, -5.8, 7.513], [-9.634, -5.786, 7.513], [-9.624, -9.656, 7.525], [-1.969, 0.0, 8.788], [-5.767, -3.838, 8.812], [-1.914, -3.838, 8.836], [-9.613, -7.723, 8.886], [-5.764, -7.727, 8.898], [-5.81, -0.004, 8.91], [-7.664, -3.786, 10.182], [-3.864, -3.795, 10.191], [-0.122, -0.034, 10.219], [-3.814, -0.066, 10.234], [-7.701, -7.739, 10.286], [-3.814, -7.742, 10.284], [-3.724, -5.741, 11.529], [-7.429, -5.755, 11.567], [-7.834, -9.715, 11.645], [-4.135, -9.657, 11.634], [-7.776, -1.921, 11.616], [-3.902, -1.942, 11.67], [-1.801, -5.02, 12.539], [-9.828, -10.551, 12.604], [-5.854, -1.547, 12.939], [-1.978, -2.092, 13.062], [-5.334, -5.287, 13.165], [-6.495, -9.728, 13.577], [-7.494, -5.866, 14.004], [-4.006, -9.74, 14.037], [-5.094, -7.391, 14.522], [-6.446, -3.426, 14.462], [-7.513, -0.602, 14.514], [-9.066, -4.034, 14.75], [-2.283, -0.294, 14.877], [-7.598, -7.989, 15.106], [-3.841, -4.797, 15.114], [-4.744, -1.003, 15.093], [-10.023, -8.579, 15.375], [-7.64, -10.231, 16.235], [-9.093, -6.124, 16.24], [-2.595, -2.419, 16.252], [-10.224, -10.867, 16.479], [-3.795, -6.911, 16.652], [-5.101, -3.067, 16.624], [-6.252, -7.64, 17.168], [-7.666, -3.762, 16.987], [-4.971, -11.474, 17.074], [-6.439, -1.368, 17.95], [-3.79, -9.113, 17.976], [-5.18, -5.193, 17.953], [-1.26, -2.066, 18.411], [-6.336, -9.819, 18.411], [-7.691, -5.914, 18.368], [-8.894, -10.496, 18.719], [-2.458, -6.642, 18.825], [-3.775, -2.764, 18.807], [-9.085, -4.225, 19.724], [-2.623, -0.376, 19.783], [-7.637, -8.068, 19.769], [-3.863, -4.918, 20.143], [-5.127, -1.054, 20.125], [-10.151, -8.8, 20.142], [-7.63, -1.646, 20.535], [-4.983, -9.411, 20.572], [-6.38, -5.542, 20.529]]}, "structure_relaxed_in_r2scan": {"lattice_angstrom": [[-7.707, 0.0, 0.0], [-3.854, -11.561, 0.0], [3.237, 4.578, 35.439]], "species": ["Al", "Al", "Al", "Pt", "Pt", "Pt", "Al", "Al", "Al", "Al", "Al", "Al", "Pt", "Pt", "Pt", "Al", "Al", "Al", "P", "P", "P", "P", "P", "P", "Ga", "Ga", "Ga", "Ga", "Ga", "Ga", "P", "P", "P", "P", "P", "P", "Ga", "Ga", "Ga", "Ga", "Ga", "Ga", "P", "P", "P", "P", "P", "P", "Ga", "Ga", "Ga", "Ga", "Ga", "Ga", "P", "P", "P", "P", "P", "P", "Ga", "Ga", "Ga", "Ga", "Ga", "Ga", "P", "P", "P", "P", "P", "P", "Ga", "Ga", "Ga", "Ga", "Ga", "Ga", "P", "P", "P", "P", "P", "P", "Ga", "Ga", "Ga", "Ga", "Ga", "Ga", "P", "P", "P", "P", "P", "P", "Ga", "Ga", "Ga", "Ga", "Ga", "Ga", "P", "P", "P", "P", "P", "P", "Ga", "Ga", "Ga", "Ga", "Ga", "Ga", "P", "P", "P", "P", "P", "P", "Al", "Al", "Pt", "Al", "Pt", "Al", "Al", "Pt", "Al", "Al", "Al", "Pt", "Pt", "Pt", "Al", "Al", "Al", "Al", "Al", "Al", "Pt", "Pt", "Pt", "Al", "Al", "Al", "Al", "Al", "Al", "Pt", "Pt", "Pt", "Al", "Al", "Al", "Al", "Al", "Al", "Pt", "Pt", "Pt", "Al", "Al", "Al"], "cartesian_positions_angstrom": [[-3.117, -0.079, -13.981], [-8.506, -7.794, -13.963], [-1.923, -3.927, -13.906], [-3.314, -8.387, -13.604], [-4.542, -4.603, -13.563], [-5.679, -0.678, -13.476], [-0.49, -1.519, -13.178], [-7.118, -5.414, -13.124], [-5.854, -9.238, -13.084], [-10.924, -10.554, -12.301], [-4.844, -6.781, -12.33], [-5.84, -2.886, -12.321], [-5.519, -11.423, -11.8], [-8.24, -3.634, -11.764], [-7.362, -7.603, -11.731], [-4.248, -0.082, -11.526], [-3.162, -3.935, -11.485], [-10.067, -7.756, -11.357], [-7.574, -9.612, -10.356], [-7.756, -5.617, -10.398], [-8.114, -1.664, -10.344], [-3.738, -5.878, -10.253], [-4.076, -2.045, -10.231], [-3.504, -9.536, -10.164], [-5.82, -5.76, -8.966], [-6.099, -1.886, -8.945], [-5.63, -9.617, -8.958], [-9.513, -5.811, -8.807], [-2.1, -1.922, -8.793], [-9.391, -9.697, -8.746], [-5.736, -7.688, -7.565], [-5.878, -3.835, -7.564], [-5.79, -11.516, -7.501], [-1.991, -3.866, -7.479], [-5.759, -0.06, -7.458], [-9.542, -7.729, -7.452], [-7.625, -7.706, -6.121], [-7.75, -3.858, -6.131], [-3.824, -7.704, -6.153], [-3.934, -3.851, -6.15], [-3.838, -0.004, -6.112], [-7.712, 0.004, -6.132], [-7.708, -5.781, -4.769], [-7.708, -1.927, -4.769], [-3.854, -5.781, -4.769], [-3.854, -1.927, -4.769], [-7.708, -9.634, -4.769], [-3.854, -9.634, -4.769], [-5.781, -9.634, -3.406], [-5.781, -5.781, -3.406], [-9.634, -9.634, -3.406], [-1.927, -5.781, -3.406], [-1.927, -1.927, -3.406], [-5.781, -1.927, -3.406], [-5.781, -7.708, -2.044], [-5.781, -3.854, -2.044], [-9.634, -7.708, -2.044], [-1.927, -3.854, -2.044], [-1.927, 0.0, -2.044], [-5.781, 0.0, -2.044], [-3.854, -11.561, -0.681], [-3.854, -7.708, -0.681], [-7.708, -11.561, -0.681], [-7.708, -7.708, -0.681], [-7.708, -3.854, -0.681], [-3.854, -3.854, -0.681], [-3.854, -9.634, 0.681], [-3.854, -5.781, 0.681], [-7.708, -9.634, 0.681], [-7.708, -5.781, 0.681], [-7.708, -1.927, 0.681], [-3.854, -1.927, 0.681], [-5.781, -1.927, 2.044], [-9.634, -9.634, 2.044], [-1.927, -1.927, 2.044], [-5.781, -9.634, 2.044], [-5.781, -5.781, 2.044], [-9.634, -5.781, 2.044], [-5.781, 0.0, 3.406], [-9.634, -7.708, 3.406], [-1.927, 0.0, 3.406], [-5.781, -7.708, 3.406], [-5.781, -3.854, 3.406], [-1.927, -3.854, 3.406], [-3.854, -3.854, 4.769], [-7.708, -11.561, 4.769], [-7.708, -3.854, 4.769], [-3.854, -11.561, 4.769], [-3.854, -7.708, 4.769], [-7.708, -7.708, 4.769], [-3.862, -1.925, 6.126], [-7.709, -9.634, 6.135], [-7.699, -1.924, 6.12], [-3.837, -9.634, 6.141], [-3.854, -5.786, 6.144], [-7.706, -5.785, 6.138], [-1.922, -1.94, 7.463], [-5.775, -9.617, 7.488], [-5.786, -1.897, 7.5], [-5.784, -5.799, 7.517], [-9.63, -5.786, 7.511], [-9.62, -9.661, 7.53], [-1.944, -0.008, 8.799], [-5.773, -3.834, 8.835], [-1.917, -3.841, 8.849], [-9.606, -7.722, 8.881], [-5.764, -7.724, 8.903], [-5.787, -0.012, 8.93], [-7.675, -3.773, 10.207], [-3.868, -3.782, 10.213], [-0.096, -0.045, 10.232], [-3.784, -0.078, 10.254], [-7.701, -7.732, 10.282], [-3.806, -7.739, 10.262], [-3.73, -5.752, 11.518], [-7.46, -5.748, 11.567], [-7.786, -9.705, 11.634], [-4.068, -9.651, 11.62], [-7.779, -1.915, 11.652], [-3.861, -1.943, 11.698], [-1.835, -5.011, 12.544], [-9.775, -10.524, 12.623], [-5.831, -1.507, 12.99], [-1.953, -2.1, 13.125], [-5.34, -5.304, 13.17], [-6.502, -9.7, 13.591], [-7.507, -5.88, 13.99], [-4.011, -9.687, 14.011], [-5.095, -7.356, 14.538], [-6.492, -3.427, 14.454], [-7.528, -0.545, 14.499], [-9.076, -4.073, 14.763], [-2.299, -0.266, 14.894], [-7.585, -7.995, 15.122], [-3.84, -4.807, 15.1], [-4.77, -0.949, 15.151], [-10.013, -8.58, 15.397], [-7.681, -10.224, 16.241], [-9.09, -6.143, 16.243], [-2.601, -2.424, 16.219], [-10.254, -10.853, 16.505], [-3.796, -6.912, 16.652], [-5.1, -3.06, 16.576], [-6.248, -7.636, 17.188], [-7.668, -3.79, 16.965], [-4.973, -11.492, 17.082], [-6.451, -1.366, 17.922], [-3.832, -9.112, 17.971], [-5.185, -5.18, 17.926], [-1.252, -2.077, 18.36], [-6.358, -9.824, 18.382], [-7.681, -5.915, 18.364], [-8.897, -10.499, 18.731], [-2.444, -6.639, 18.834], [-3.761, -2.77, 18.768], [-9.077, -4.221, 19.703], [-2.64, -0.389, 19.727], [-7.668, -8.063, 19.748], [-3.868, -4.901, 20.113], [-5.131, -1.083, 20.105], [-10.178, -8.8, 20.118], [-7.629, -1.679, 20.488], [-5.005, -9.401, 20.538], [-6.372, -5.569, 20.515]]}}, {"contact_face": "(100)", "contact_strains_percent": [3.2, 3.2], "area_angstrom2": 74.3, "formula": "Al36Ga40P45Pt16", "electron_barrier_eV": 1.09, "hole_barrier_eV": 1.14, "interface_energy_J_per_m2": 1.21, "rough_electron_barriers_at_the_semiconductors_upper_and_lower_faces_from_the_field_in_its_middle_eV": [1.37, 0.82], "k_mesh": [4, 4, 1], "largest_force_eV_per_angstrom": 0.076, "relaxation_settled": true, "thickest_mixed_layer_angstrom": 0.0, "contact_atoms": 52, "contact_atoms_over_3.6_angstrom_from_the_semiconductors": 33, "structure_from_the_learned_potential": {"lattice_angstrom": [[3.854, 7.707, 0.0], [-7.707, 3.854, 0.0], [-1.918, -0.275, 35.83]], "species": ["Al", "Al", "Al", "Al", "Al", "Al", "Al", "Al", "Pt", "Pt", "Pt", "Pt", "Al", "Al", "Al", "Al", "Al", "Al", "Al", "Al", "P", "P", "P", "P", "P", "Ga", "Ga", "Ga", "Ga", "Ga", "P", "P", "P", "P", "P", "Ga", "Ga", "Ga", "Ga", "Ga", "P", "P", "P", "P", "P", "Ga", "Ga", "Ga", "Ga", "Ga", "P", "P", "P", "P", "P", "Ga", "Ga", "Ga", "Ga", "Ga", "P", "P", "P", "P", "P", "Ga", "Ga", "Ga", "Ga", "Ga", "P", "P", "P", "P", "P", "Ga", "Ga", "Ga", "Ga", "Ga", "P", "P", "P", "P", "P", "Ga", "Ga", "Ga", "Ga", "Ga", "P", "P", "P", "P", "P", "Ga", "Ga", "Ga", "Ga", "Ga", "P", "P", "P", "P", "P", "Al", "Al", "Al", "Al", "Pt", "Pt", "Pt", "Pt", "Al", "Al", "Al", "Al", "Al", "Al", "Al", "Al", "Pt", "Pt", "Pt", "Pt", "Al", "Al", "Al", "Al", "Al", "Al", "Al", "Al", "Pt", "Pt", "Pt", "Pt"], "cartesian_positions_angstrom": [[-0.83, 5.701, -14.879], [-3.002, 2.014, -14.894], [1.934, 6.614, -14.891], [-1.892, 8.777, -14.887], [-3.818, 4.889, -14.856], [0.007, 2.808, -14.851], [-4.7, 7.661, -14.833], [-6.838, 3.889, -14.856], [-1.159, 0.892, -13.406], [-2.677, 6.804, -13.398], [-4.948, 3.08, -13.32], [1.11, 4.618, -13.316], [-0.869, 5.674, -12.163], [-2.973, 2.019, -12.17], [-3.418, 4.651, -12.095], [-0.429, 3.046, -12.096], [-1.938, 8.819, -12.108], [1.944, 6.594, -12.108], [-6.968, 3.918, -11.922], [-4.579, 7.638, -11.918], [-3.854, 9.633, -10.492], [0.131, 1.747, -10.223], [-3.984, 5.949, -10.222], [-0.067, 8.823, -10.138], [0.064, 6.572, -10.128], [-1.829, 1.789, -8.897], [-2.029, 5.917, -8.889], [-1.999, 9.57, -8.843], [2.003, 5.844, -8.841], [-5.782, 5.78, -8.772], [-1.927, 3.851, -7.665], [-5.753, 3.809, -7.506], [1.9, 3.896, -7.506], [1.988, 7.7, -7.407], [-1.987, 7.717, -7.406], [0.001, 7.708, -6.102], [-3.813, 3.842, -6.158], [-3.916, 7.718, -6.084], [0.063, -0.008, -6.084], [-0.04, 3.866, -6.158], [-3.854, 1.927, -4.769], [-3.854, 5.781, -4.769], [-3.854, 9.634, -4.769], [0.0, 1.927, -4.769], [0.0, 5.781, -4.769], [1.927, 5.781, -3.406], [-1.927, 1.927, -3.406], [-1.927, 5.781, -3.406], [-1.927, 9.634, -3.406], [-5.781, 5.781, -3.406], [1.927, 7.708, -2.044], [-1.927, 3.854, -2.044], [-1.927, 7.708, -2.044], [-5.781, 3.854, -2.044], [1.927, 3.854, -2.044], [-3.854, 7.708, -0.681], [0.0, 0.0, -0.681], [0.0, 3.854, -0.681], [0.0, 7.708, -0.681], [-3.854, 3.854, -0.681], [-3.854, 9.634, 0.681], [0.0, 1.927, 0.681], [0.0, 5.781, 0.681], [0.0, 9.634, 0.681], [-3.854, 5.781, 0.681], [-1.927, 5.781, 2.044], [-1.927, 9.634, 2.044], [-5.781, 5.781, 2.044], [1.927, 5.781, 2.044], [-1.927, 1.927, 2.044], [-1.927, 7.708, 3.406], [-5.781, 3.854, 3.406], [1.927, 3.854, 3.406], [1.927, 7.708, 3.406], [-1.927, 3.854, 3.406], [0.0, 3.854, 4.769], [0.0, 7.708, 4.769], [-3.854, 3.854, 4.769], [-3.854, 7.708, 4.769], [-3.854, 11.561, 4.769], [0.001, 5.782, 6.127], [0.011, 9.631, 6.141], [-3.879, 5.781, 6.13], [-3.831, 9.626, 6.126], [-0.013, 1.932, 6.136], [1.947, 5.773, 7.465], [-1.946, 5.793, 7.463], [-1.907, 9.613, 7.504], [-5.806, 5.794, 7.504], [-1.924, 1.924, 7.521], [-5.846, 3.844, 8.844], [-1.94, 3.894, 8.841], [-5.758, 7.731, 8.864], [1.951, 7.669, 8.856], [-1.896, 7.676, 8.881], [-3.913, 3.896, 10.134], [-0.007, 3.988, 10.196], [-3.817, 7.8, 10.249], [0.063, 7.545, 10.236], [-3.877, 11.468, 10.291], [-0.048, 9.598, 11.413], [0.009, 1.97, 11.448], [-3.873, 5.777, 11.636], [0.139, 5.725, 11.8], [-3.947, 9.609, 11.821], [-2.023, 2.384, 12.667], [-5.762, 6.699, 12.731], [-1.908, 6.018, 12.966], [-1.851, 9.4, 12.916], [1.97, 5.3, 13.465], [-3.558, 4.021, 13.808], [0.019, 1.709, 13.888], [-1.654, 7.775, 14.734], [2.93, 7.408, 15.044], [0.342, 6.281, 15.178], [-4.041, 8.435, 15.166], [-5.781, 4.656, 15.19], [1.008, 3.583, 15.262], [-1.767, 2.702, 15.316], [-0.624, 9.964, 15.327], [-2.781, 5.597, 15.501], [-4.772, 6.486, 16.737], [-0.847, 4.548, 16.756], [-2.842, 10.289, 16.558], [0.942, 8.394, 16.545], [-3.784, 8.429, 18.09], [0.05, 6.536, 18.096], [-5.758, 4.483, 18.08], [-1.925, 2.566, 18.109], [1.026, 3.556, 18.156], [-2.838, 5.487, 18.198], [2.919, 7.439, 17.992], [-0.942, 9.339, 18.096], [-3.828, 3.558, 19.548], [0.027, 1.618, 19.514], [-1.885, 7.442, 19.573], [1.975, 5.516, 19.507]]}, "structure_relaxed_in_r2scan": {"lattice_angstrom": [[3.854, 7.707, 0.0], [-7.707, 3.854, 0.0], [-1.892, -0.255, 35.828]], "species": ["Al", "Al", "Al", "Al", "Al", "Al", "Al", "Al", "Pt", "Pt", "Pt", "Pt", "Al", "Al", "Al", "Al", "Al", "Al", "Al", "Al", "P", "P", "P", "P", "P", "Ga", "Ga", "Ga", "Ga", "Ga", "P", "P", "P", "P", "P", "Ga", "Ga", "Ga", "Ga", "Ga", "P", "P", "P", "P", "P", "Ga", "Ga", "Ga", "Ga", "Ga", "P", "P", "P", "P", "P", "Ga", "Ga", "Ga", "Ga", "Ga", "P", "P", "P", "P", "P", "Ga", "Ga", "Ga", "Ga", "Ga", "P", "P", "P", "P", "P", "Ga", "Ga", "Ga", "Ga", "Ga", "P", "P", "P", "P", "P", "Ga", "Ga", "Ga", "Ga", "Ga", "P", "P", "P", "P", "P", "Ga", "Ga", "Ga", "Ga", "Ga", "P", "P", "P", "P", "P", "Al", "Al", "Al", "Al", "Pt", "Pt", "Pt", "Pt", "Al", "Al", "Al", "Al", "Al", "Al", "Al", "Al", "Pt", "Pt", "Pt", "Pt", "Al", "Al", "Al", "Al", "Al", "Al", "Al", "Al", "Pt", "Pt", "Pt", "Pt"], "cartesian_positions_angstrom": [[-0.831, 5.699, -14.887], [-3.012, 1.983, -14.907], [1.914, 6.624, -14.908], [-1.905, 8.769, -14.907], [-3.855, 4.889, -14.851], [0.02, 2.807, -14.846], [-4.717, 7.639, -14.822], [-6.827, 3.877, -14.861], [-1.141, 0.899, -13.454], [-2.694, 6.788, -13.444], [-4.95, 3.053, -13.344], [1.111, 4.634, -13.345], [-0.843, 5.728, -12.182], [-2.992, 1.961, -12.185], [-3.393, 4.626, -12.099], [-0.446, 3.072, -12.099], [-1.936, 8.77, -12.159], [1.952, 6.618, -12.161], [-6.967, 3.89, -11.933], [-4.579, 7.666, -11.941], [-3.853, 9.631, -10.498], [0.122, 1.735, -10.243], [-3.97, 5.962, -10.248], [-0.038, 8.814, -10.106], [0.04, 6.591, -10.103], [-1.819, 1.783, -8.878], [-2.034, 5.922, -8.879], [-2.005, 9.575, -8.858], [2.011, 5.847, -8.856], [-5.779, 5.784, -8.807], [-1.926, 3.853, -7.653], [-5.755, 3.822, -7.511], [1.904, 3.891, -7.513], [1.991, 7.688, -7.394], [-1.989, 7.73, -7.398], [-0.0, 7.708, -6.112], [-3.814, 3.842, -6.171], [-3.919, 7.717, -6.094], [0.067, -0.009, -6.093], [-0.038, 3.865, -6.172], [-3.854, 1.927, -4.769], [-3.854, 5.781, -4.769], [-3.854, 9.634, -4.769], [0.0, 1.927, -4.769], [0.0, 5.781, -4.769], [1.927, 5.781, -3.406], [-1.927, 1.927, -3.406], [-1.927, 5.781, -3.406], [-1.927, 9.634, -3.406], [-5.781, 5.781, -3.406], [1.927, 7.708, -2.044], [-1.927, 3.854, -2.044], [-1.927, 7.708, -2.044], [-5.781, 3.854, -2.044], [1.927, 3.854, -2.044], [-3.854, 7.708, -0.681], [0.0, 0.0, -0.681], [0.0, 3.854, -0.681], [0.0, 7.708, -0.681], [-3.854, 3.854, -0.681], [-3.854, 9.634, 0.681], [0.0, 1.927, 0.681], [0.0, 5.781, 0.681], [0.0, 9.634, 0.681], [-3.854, 5.781, 0.681], [-1.927, 5.781, 2.044], [-1.927, 9.634, 2.044], [-5.781, 5.781, 2.044], [1.927, 5.781, 2.044], [-1.927, 1.927, 2.044], [-1.927, 7.708, 3.406], [-5.781, 3.854, 3.406], [1.927, 3.854, 3.406], [1.927, 7.708, 3.406], [-1.927, 3.854, 3.406], [0.0, 3.854, 4.769], [0.0, 7.708, 4.769], [-3.854, 3.854, 4.769], [-3.854, 7.708, 4.769], [-3.854, 11.561, 4.769], [-0.006, 5.786, 6.12], [0.016, 9.635, 6.132], [-3.877, 5.783, 6.128], [-3.832, 9.631, 6.123], [-0.013, 1.933, 6.135], [1.938, 5.789, 7.466], [-1.947, 5.803, 7.475], [-1.9, 9.626, 7.502], [-5.805, 5.804, 7.512], [-1.927, 1.931, 7.531], [-5.843, 3.852, 8.843], [-1.944, 3.902, 8.847], [-5.765, 7.755, 8.854], [1.943, 7.68, 8.866], [-1.892, 7.701, 8.872], [-3.92, 3.923, 10.154], [-0.004, 4.002, 10.202], [-3.816, 7.837, 10.231], [0.048, 7.556, 10.261], [-3.878, 11.463, 10.296], [-0.033, 9.629, 11.426], [0.03, 1.978, 11.436], [-3.887, 5.86, 11.558], [0.121, 5.73, 11.803], [-3.94, 9.624, 11.815], [-1.976, 2.396, 12.645], [-5.761, 6.665, 12.755], [-1.955, 5.919, 12.93], [-1.846, 9.401, 12.895], [1.976, 5.284, 13.523], [-3.533, 3.924, 13.875], [0.04, 1.665, 13.9], [-1.678, 7.721, 14.642], [2.914, 7.395, 15.082], [0.326, 6.258, 15.203], [-4.027, 8.419, 15.185], [-5.743, 4.64, 15.203], [1.02, 3.562, 15.282], [-1.762, 2.664, 15.311], [-0.673, 9.897, 15.368], [-2.775, 5.56, 15.493], [-4.746, 6.477, 16.756], [-0.853, 4.522, 16.766], [-2.866, 10.297, 16.569], [0.933, 8.371, 16.561], [-3.778, 8.431, 18.079], [0.041, 6.5, 18.086], [-5.74, 4.465, 18.062], [-1.939, 2.563, 18.083], [1.043, 3.565, 18.135], [-2.818, 5.485, 18.183], [2.91, 7.431, 17.98], [-0.938, 9.353, 18.088], [-3.821, 3.567, 19.549], [0.031, 1.624, 19.479], [-1.878, 7.458, 19.554], [1.974, 5.518, 19.5]]}}], "notes_on_the_results": {"notes": ["in cells 1 and 2 the two interfaces together are rich in the semiconductor's anions, as the search could choose among a face's endings and add atoms; a real contact with fewer to draw on could have another barrier", "the search could add or remove atoms at the chemical potentials given, as if from a reservoir, and the interface energy includes what that gained; had the two crystals been their only source, with pure elements left over, the same cells would give 1.62 J/m², or less if those elements reacted in turn"]}, "run_times": ["structure search with the learned potential PET-MAD, 2 runs (137 to 164 atoms): 587 to 831 s each on 16 vCPUs (AMD EPYC, Intel Xeon).", "r²SCAN relaxation in our DFT code, 2 runs (137 to 164 atoms): 78 to 122 s each on 16 vCPUs (AMD EPYC).", "r²SCAN single point in our DFT code (164 atoms): 425 s on 16 vCPUs (AMD EPYC).", "r²SCAN single point in our DFT code (137 atoms): 123 s on 16 vCPUs (AMD EPYC)."]}